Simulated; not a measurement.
{"formula": "C12H16O6", "space_group": "P-1", "property": "refractive index and optical absorption", "method": {"name": "r²SCAN+rVV10 by independent particles, moved to HSE06's gap, without excitons, local fields, phonons or spin–orbit coupling", "program": "dft", "known_error": "In our tests on three crystals of molecules or rare-gas atoms the refractive index was 6 to 9% too high, partly because their relaxed cells are denser than the measured ones."}, "notes": ["Local fields, which are strong in a molecule or a molecular ion, would lower the index most along its bonds, and can halve the birefringence, though they hardly changed a carbonate's.", "The onsets rest on HSE06's gap, which is too narrow in such crystals, and leave out excitons, which lower a real edge and so take back much of that error, or reverse it. In our two tests, that gap lay 0.3 and 0.4 eV above the measured edge of absorption.", "Coordinates of k are in the reciprocal axes of the conventional cell.", "The remaining notes are on the crystal's structure and ground state.", "In a crystal of molecules, the gap in r²SCAN+rVV10 was typically 35 to 45% narrower than by G₀W₀ in our tests."], "structure": {"cell": {"a": 6.75, "b": 9.322, "c": 10.108, "alpha": 103.07, "beta": 90.14, "gamma": 106.05}, "sites": [["C", "2i", -0.0019, 0.4434, 0.2949], ["C", "2i", 0.1976, 0.279, 0.9953], ["C", "2i", 0.2054, 0.019, 0.5982], ["C", "2i", 0.2747, 0.6664, 0.3027], ["C", "2i", 0.3622, 0.2634, 0.899], ["C", "2i", 0.3816, 0.3534, 0.7907], ["C", "2i", 0.3841, 0.1035, 0.8304], ["C", "2i", 0.4122, 0.0998, 0.6791], ["C", "2i", 0.4278, 0.2954, 0.5384], ["C", "2i", 0.4212, 0.8483, 0.0772], ["C", "2i", 0.485, 0.247, 0.3056], ["C", "2i", 0.49, 0.2728, 0.6756], ["H", "2i", 0.0142, 0.6679, 0.6839], ["H", "2i", 0.0677, 0.5702, 0.8075], ["H", "2i", 0.0781, 0.49, 0.6304], ["H", "2i", 0.0469, 0.2371, 0.9389], ["H", "2i", 0.0886, 0.0767, 0.6349], ["H", "2i", 0.1513, 0.9001, 0.6067], ["H", "2i", 0.1962, 0.2119, 0.0711], ["H", "2i", 0.2171, 0.0155, 0.49], ["H", "2i", 0.2216, 0.3994, 0.0468], ["H", "2i", 0.2262, 0.3433, 0.7513], ["H", "2i", 0.2688, 0.0034, 0.8485], ["H", "2i", 0.3388, 0.159, 0.2707], ["H", "2i", 0.3935, 0.7797, 0.7571], ["H", "2i", 0.4597, 0.475, 0.8301], ["H", "2i", 0.4692, 0.3594, 0.3035], ["H", "2i", 0.4716, 0.9571, 0.3597], ["O", "2i", 0.1575, 0.7397, 0.2879], ["O", "2i", 0.2169, 0.518, 0.3046], ["O", "2i", 0.287, 0.345, 0.5165], ["O", "2i", 0.2931, 0.9051, 0.0482], ["O", "2i", 0.4306, 0.7027, 0.0231], ["O", "2i", 0.4551, 0.7549, 0.5578]], "relaxed_in": "r²SCAN+rVV10", "starting_structure": "a measured one from the Crystallography Open Database"}, "values": {"refractive_index_at_long_wavelengths": 1.57, "electronic_permittivity": 2.47, "refractive_index_at_589_nm": 1.59, "refractive_index_at_589_nm_by_polarisation": {"at 44° from c": 1.54, "at 51° from c": 1.56, "at 35° from a": 1.66}, "birefringence_at_long_wavelengths": 0.106, "birefringence_at_589_nm": 0.111, "abbe_number": 65, "onset_of_direct_absorption_at_1_per_μm_eV": 6.71, "onset_above_band_gap_eV": 0.08, "onset_of_direct_absorption_at_10_per_μm_eV": 7.71, "direct_absorption_at_589_nm_per_μm": 0, "efficiency_of_an_ideal_solar_cell_0.5_μm_thick_by_direct_absorption_percent": 0.0}, "ground_state": {"method": "r²SCAN+rVV10", "program": "dft", "energy_above_hull_meV_per_atom": 197, "magnetic_order": "none"}, "notes_on_the_results": {"notes": ["Every transition is moved up by 1.36 eV, which makes the least direct gap 6.64 eV, as in HSE06. That is also its band gap.", "The transition across r²SCAN+rVV10's least direct gap, at a point near k = (0.5, −0.42, 0.25), is forbidden or nearly so: its Kane energy 2|p|²/m is under 0.01 eV. The first transition at that point whose mean Kane energy is 1 eV or more lies 1.22 eV higher.", "Some polarisation reaches 1 per μm at 6.68 eV, and at 6.89 eV all of them do, a spread of 0.21 eV. The first polarisation lies at 27° from a and the last at 46° from b, 76° apart.", "Up to 14 eV, the mean ε₂, smoothed by 0.1 eV, has peaks of 0.33 at 7.0 eV, 1.8 at 8.1 eV, 1.4 at 9.3 eV and 1.7 at 10.0 eV.", "The remaining notes are on the crystal's structure and ground state.", "Its volume ends 6% smaller than in the measured structure from which it began. The calculation leaves out thermal and zero-point expansion.", "Another structure of this formula, a measured one (COD 2015669) in space group P2_1/c, made of separate C₆H₈O₃ molecules, lies 47 meV per atom below the crystal."]}, "run_times": {"this_property": ["HSE06 single point with band energies (68 atoms, 12 k-points, bands at 8 k-points): 39 s on 16 vCPUs (Intel Xeon).", "r²SCAN+rVV10 single point with independent-particle optics (68 atoms, 36 k-points, 18-point k-mesh for the optics, 252 bands, k·p interpolation between the k-points): 37 s on 16 vCPUs (AMD EPYC).", "r²SCAN+rVV10 single point with independent-particle optics (68 atoms, 36 k-points, 1 k-point for the optics, 106 empty bands): 28 s on 16 vCPUs (AMD EPYC).", "Together these used 28 vCPU-minutes."]}}